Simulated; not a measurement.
{"material": "amorphous SiO₂/largely crystalline HfO₂ with an oxide layer of 75% Al and 25% V", "family": "dipole layers between amorphous silica and largely crystalline hafnia", "design": {"dopant": "V", "codopant": "Al", "share": 75}, "added_cations_1e14_per_cm2": {"Al": 5.44, "V": 1.81}, "method": "Learned potentials made this structure. NEP89 quenched the two films, and PET-MAD relaxed them, and then, with every mass set to 25 u, melted the middle of the stack at 5000 K, held it at 3200 K for 4.5 ps, cooled it to 1400 K in 9 ps and then to 100 K, and relaxed it. r²SCAN at 500 eV (PAW, Γ point, dipole correction) then relaxed it for up to 12 steps, towards 0.12 eV/Å. Atoms tagged 0 stayed where the potentials put them, and those tagged 2 moved as one body. The undoped stacks' and crystalline oxides' values were calculated beforehand in the DFT code, with the same PAW files. A threshold shift is the vacuum step of a blank, which is the same stack with a layer of HfO₂, less this stack's.", "check_against_measurements": "This method missed its check: for six elements, differences between mean shifts were 0.32 V off, where 0.25 was allowed and predicting no change gives 0.44. That supports a large change's direction, and not its size. The other quantities are unchecked. Measured with Al alone, in other stacks: +40 mV for each 10¹⁴/cm² (Suarez-Segovia et al., IEEE Electron Device Letters), and +0.12 V for 0.56 nm of its oxide (Zheng et al., IEEE Transactions on Electron Devices, 2022). No measured shift was compared for V.", "limits": "There is no silicon channel, gate metal or fixed charge, and the layer was put at the interface by hand. The potentials have no explicit long-range electrostatics. PET-MAD's energies favour large dipoles more than r²SCAN's do, so it probably exaggerates differences between layers. The slab's free faces can set its gap. The melt's height is fixed by an assumed volume for each oxide, which the added thickness mostly repeats.", "note": "This is one small glass. Its step scatters from glass to glass by 0.6 to 1.2 V, depending on the layer, so only the mean of many is a prediction. A state's shares are as the DFT code divides it among the atoms, and another division would give other shares.", "zero_of_the_shifts": "The blank only adds HfO₂ to HfO₂, which should shift nothing, yet its vacuum step lies 0.26 ± 0.05 V from that of the stack with no layer, for an unknown cause. So the zero of these shifts is unsure by about that much, and those from the blank were mostly more negative than the measured ones.", "threshold_shift_of_all_cells_V": {"mean": 0.284, "standard_error": 0.077, "cells": 127, "mean_from_the_stack_with_no_layer": 0.555}, "r2SCAN": {"vacuum_step_hafnia_less_silica_eV": -1.773, "slab_gap_eV": 1.167, "highest_filled_state_shares": {"O": 0.95, "Si": 0.05, "Hf": 0.0, "V": 0.0, "Al": 0.0}, "lowest_empty_state_shares": {"O": 0.28, "Si": 0.0, "Hf": 0.05, "V": 0.67, "Al": 0.0}, "threshold_shift_V": 0.497, "largest_force_left_eV_per_angstrom": 0.101, "dopants": {"Al": {"effective_coordination_number": 4.14, "oxygen_bond_angstrom": 1.805, "share_of_its_oxygens_on_Si": 0.41, "share_of_its_oxygens_on_Hf": 0.64}, "V": {"effective_coordination_number": 3.84, "oxygen_bond_angstrom": 1.714, "share_of_its_oxygens_on_Si": 0.0, "share_of_its_oxygens_on_Hf": 0.75}}, "Si_O_Si_bridges": 43, "oxygens_on_one_Si": 10, "O_O_bonds": 0}, "structure_from_the_learned_potentials": {"cell_angstrom": [10.5, 10.5, 29.0], "elements": "O O O O O O Si O Si Si Si O O O O O Si Si Si O O O O O O Si Si Si O O O Si O O O O Si O O O O Si O O O O Si Si O O Si Si O O Si O O O O O Si Si Si Si O O O Si O O O Si O O Hf O O Hf Hf Hf O O O Hf O O O O Hf O O O Hf O O Hf O O O O Hf O Hf O O Hf O O O O O O Hf Hf Hf O Hf Hf O O O Hf Hf O Hf O O O Hf O Hf O O O O O O O O Hf Hf O O Hf O O O O O O V Al O O O O O O Al O Al Al O Al V Al", "tags": "0100011001001011101011011001110111101000011011110111000011000001101010102222111211211221221221212221112212222111221111111222111212112121212222111111111111111111111111", "positions_angstrom": [[2.609, 7.785, 8.308], [5.462, 6.054, 11.546], [5.663, 5.964, 8.525], [4.306, 8.141, 6.36], [8.296, 1.01, 6.197], [7.742, 7.088, 12.663], [8.456, 1.384, 11.408], [8.242, 5.737, 7.52], [5.286, 4.387, 8.459], [9.329, 4.232, 11.392], [10.488, 8.053, 6.474], [6.395, 3.799, 7.45], [2.888, 1.48, 11.825], [2.153, 3.563, 5.74], [5.595, 3.455, 9.721], [0.774, 9.347, 10.04], [2.58, 3.069, 11.776], [8.825, 5.439, 6.034], [1.23, 8.026, 9.189], [3.838, 4.085, 7.797], [2.303, 0.125, 8.588], [3.947, 3.888, 12.16], [0.274, 1.742, 6.03], [4.515, 1.21, 9.8], [6.387, 2.297, 14.899], [6.728, 1.001, 6.527], [0.624, 3.317, 6.274], [4.182, 5.473, 12.414], [7.523, 6.887, 9.931], [9.533, 0.404, 10.762], [6.477, 1.127, 8.155], [3.7, 10.37, 9.284], [9.901, 4.088, 9.906], [10.385, 5.271, 12.128], [3.541, 9.626, 10.803], [6.797, 8.0, 7.544], [0.775, 3.363, 9.413], [1.538, 8.068, 5.956], [9.853, 0.628, 8.224], [2.889, 5.972, 6.285], [6.051, 10.086, 6.103], [1.126, 6.314, 11.778], [0.845, 1.829, 9.855], [4.785, 4.361, 5.38], [3.592, 2.793, 16.618], [2.025, 3.844, 10.402], [3.56, 0.042, 12.133], [0.262, 0.348, 9.557], [9.567, 6.902, 5.736], [9.17, 2.738, 11.991], [8.819, 0.142, 13.942], [7.078, 6.258, 11.377], [9.976, 4.324, 5.704], [4.895, 9.647, 8.425], [7.15, 6.618, 8.337], [6.222, 2.207, 5.543], [0.573, 7.448, 12.858], [1.08, 6.816, 10.268], [7.487, 4.775, 5.271], [0.604, 3.731, 7.829], [3.409, 4.463, 6.263], [5.507, 8.925, 7.106], [6.265, 3.812, 5.829], [5.945, 1.853, 9.51], [2.686, 6.11, 12.139], [0.049, 7.833, 8.126], [1.456, 3.181, 12.936], [2.859, 7.511, 6.725], [7.839, 4.831, 11.474], [9.984, 9.557, 6.125], [9.651, 9.294, 13.538], [9.77, 0.587, 6.618], [8.931, 3.674, 21.715], [1.938, 8.925, 21.722], [7.181, 10.339, 22.2], [3.681, 1.279, 23.729], [7.696, 2.468, 19.271], [1.57, 1.88, 16.963], [3.668, 4.524, 17.642], [5.433, 2.426, 23.303], [10.292, 1.191, 17.446], [8.588, 7.932, 15.814], [3.686, 8.97, 23.68], [2.047, 7.873, 16.65], [2.117, 1.5, 18.918], [1.934, 6.203, 21.912], [7.184, 6.53, 23.724], [6.196, 8.725, 17.677], [7.182, 5.089, 22.199], [1.933, 3.675, 21.718], [9.458, 5.395, 14.886], [5.436, 3.672, 21.716], [3.682, 10.338, 22.204], [6.772, 0.591, 17.411], [8.932, 8.923, 21.718], [9.534, 7.699, 17.603], [0.184, 6.529, 23.727], [5.431, 0.952, 21.915], [7.183, 1.28, 23.725], [3.669, 8.402, 15.4], [8.936, 4.079, 19.57], [2.517, 9.964, 17.121], [8.932, 2.426, 23.3], [3.684, 3.721, 23.674], [3.752, 9.907, 19.93], [1.935, 7.674, 23.304], [1.933, 0.953, 21.914], [0.182, 1.281, 23.727], [3.685, 6.528, 23.725], [8.851, 9.527, 17.833], [5.042, 1.618, 18.894], [5.032, 6.4, 18.599], [0.183, 10.34, 22.203], [3.683, 5.089, 22.198], [9.091, 0.826, 19.059], [9.256, 4.32, 17.447], [5.805, 3.319, 19.65], [1.899, 9.981, 19.195], [0.964, 8.271, 18.346], [10.217, 2.465, 19.717], [3.226, 6.145, 16.489], [5.434, 7.675, 23.3], [1.933, 2.426, 23.302], [0.182, 8.971, 23.678], [5.632, 10.259, 19.112], [3.671, 4.13, 19.651], [5.644, 3.916, 17.691], [8.933, 0.95, 21.912], [1.554, 3.305, 19.758], [5.431, 8.923, 21.716], [5.528, 2.049, 16.605], [7.304, 10.406, 20.046], [5.434, 6.201, 21.91], [0.241, 4.922, 20.06], [7.18, 8.972, 23.675], [0.632, 3.307, 15.59], [7.183, 3.723, 23.676], [4.985, 0.193, 12.858], [0.18, 3.722, 23.674], [0.183, 5.09, 22.2], [8.934, 7.675, 23.303], [8.934, 6.202, 21.912], [0.109, 10.351, 20.035], [9.173, 7.224, 13.965], [7.807, 0.658, 12.769], [7.986, 6.68, 18.324], [0.461, 6.314, 16.789], [5.992, 6.598, 16.115], [7.14, 1.653, 10.564], [9.925, 1.218, 14.254], [10.307, 4.753, 16.223], [6.035, 0.757, 14.118], [4.788, 0.426, 15.485], [2.539, 9.815, 13.32], [1.658, 3.912, 17.834], [1.988, 1.096, 15.109], [7.135, 4.831, 20.099], [7.555, 10.255, 14.955], [4.428, 6.809, 15.296], [4.521, 5.839, 13.929], [3.205, 10.205, 15.269], [0.866, 2.179, 14.179], [0.911, 8.485, 15.238], [0.979, 9.017, 13.561], [6.31, 6.95, 17.744], [7.51, 9.66, 16.653]]}, "structure_after_r2SCAN": {"cell_angstrom": [10.5, 10.5, 29.0], "elements": "O O O O O O Si O Si Si Si O O O O O Si Si Si O O O O O O Si Si Si O O O Si O O O O Si O O O O Si O O O O Si Si O O Si Si O O Si O O O O O Si Si Si Si O O O Si O O O Si O O Hf O O Hf Hf Hf O O O Hf O O O O Hf O O O Hf O O Hf O O O O Hf O Hf O O Hf O O O O O O Hf Hf Hf O Hf Hf O O O Hf Hf O Hf O O O Hf O Hf O O O O O O O O Hf Hf O O Hf O O O O O O V Al O O O O O O Al O Al Al O Al V Al", "tags": "0100011001001011101011011001110111101000011011110111000011000001101010102222111211211221221221212221112212222111221111111222111212112121212222111111111111111111111111", "positions_angstrom": [[2.609, 7.785, 8.308], [5.537, 6.096, 11.526], [5.663, 5.964, 8.525], [4.306, 8.141, 6.36], [8.296, 1.01, 6.197], [7.815, 7.167, 12.619], [8.556, 1.439, 11.331], [8.242, 5.737, 7.52], [5.286, 4.387, 8.459], [9.415, 4.313, 11.397], [10.488, 8.053, 6.474], [6.395, 3.799, 7.45], [2.958, 1.505, 11.827], [2.153, 3.563, 5.74], [5.612, 3.466, 9.724], [0.807, 9.354, 10.014], [2.701, 3.104, 11.703], [8.825, 5.439, 6.034], [1.232, 8.018, 9.192], [3.838, 4.085, 7.797], [2.291, 0.191, 8.64], [4.079, 3.886, 12.128], [0.274, 1.742, 6.03], [4.547, 1.224, 9.798], [6.713, 2.371, 14.712], [6.728, 1.001, 6.527], [0.624, 3.317, 6.274], [4.293, 5.468, 12.402], [7.562, 6.928, 9.904], [9.625, 0.437, 10.73], [6.477, 1.127, 8.155], [3.718, 10.393, 9.284], [10.064, 4.234, 9.943], [10.408, 5.394, 12.192], [3.591, 9.645, 10.789], [6.797, 8.0, 7.544], [0.862, 3.413, 9.403], [1.538, 8.068, 5.956], [9.853, 0.628, 8.224], [2.889, 5.972, 6.285], [6.051, 10.086, 6.103], [1.232, 6.351, 11.824], [0.864, 1.886, 9.844], [4.785, 4.361, 5.38], [4.018, 2.894, 16.497], [2.185, 3.849, 10.309], [3.692, 0.088, 12.096], [0.365, 0.376, 9.505], [9.567, 6.902, 5.736], [9.245, 2.799, 11.929], [9.052, 0.2, 13.841], [7.146, 6.309, 11.355], [9.976, 4.324, 5.704], [4.895, 9.647, 8.425], [7.15, 6.618, 8.337], [6.222, 2.207, 5.543], [0.794, 7.468, 12.969], [1.126, 6.849, 10.317], [7.487, 4.775, 5.271], [0.604, 3.731, 7.829], [3.409, 4.463, 6.263], [5.507, 8.925, 7.106], [6.265, 3.812, 5.829], [5.98, 1.871, 9.508], [2.789, 6.081, 12.119], [0.049, 7.833, 8.126], [1.553, 3.283, 12.825], [2.859, 7.511, 6.725], [7.916, 4.889, 11.455], [9.984, 9.557, 6.125], [9.867, 9.335, 13.447], [9.77, 0.587, 6.618], [9.464, 3.845, 21.598], [2.471, 9.096, 21.605], [7.714, 10.51, 22.083], [4.214, 1.45, 23.612], [8.213, 2.61, 19.138], [2.009, 2.05, 16.861], [4.143, 4.621, 17.534], [5.966, 2.597, 23.186], [10.739, 1.356, 17.354], [8.867, 8.08, 15.695], [4.22, 9.141, 23.563], [2.477, 7.984, 16.581], [2.601, 1.61, 18.788], [2.467, 6.374, 21.795], [7.717, 6.701, 23.607], [6.641, 8.8, 17.607], [7.716, 5.26, 22.082], [2.467, 3.846, 21.601], [9.648, 5.493, 14.863], [5.969, 3.843, 21.599], [4.215, 10.509, 22.086], [7.106, 0.665, 17.287], [9.466, 9.094, 21.601], [10.018, 7.908, 17.381], [0.718, 6.7, 23.61], [5.965, 1.123, 21.798], [7.716, 1.451, 23.608], [3.991, 8.49, 15.226], [9.464, 4.214, 19.481], [2.967, 10.049, 17.018], [9.465, 2.598, 23.183], [4.217, 3.892, 23.557], [4.243, 10.055, 19.832], [2.468, 7.845, 23.187], [2.466, 1.124, 21.797], [0.716, 1.452, 23.61], [4.218, 6.699, 23.608], [9.282, 9.698, 17.69], [5.545, 1.759, 18.881], [5.643, 6.428, 18.474], [0.716, 10.511, 22.086], [4.216, 5.26, 22.081], [9.595, 0.968, 18.978], [9.69, 4.389, 17.365], [6.33, 3.477, 19.509], [2.394, 10.099, 19.093], [1.411, 8.374, 18.267], [10.736, 2.592, 19.655], [3.692, 6.303, 16.501], [5.967, 7.846, 23.183], [2.466, 2.597, 23.185], [0.715, 9.142, 23.561], [6.128, 10.392, 19.043], [4.176, 4.274, 19.527], [6.111, 3.985, 17.529], [9.466, 1.121, 21.795], [2.067, 3.421, 19.659], [5.964, 9.094, 21.598], [5.928, 2.134, 16.441], [7.826, 10.558, 19.937], [5.967, 6.372, 21.793], [0.774, 5.055, 19.948], [7.714, 9.143, 23.558], [0.987, 3.441, 15.479], [7.716, 3.894, 23.559], [5.149, 0.265, 12.752], [0.713, 3.893, 23.556], [0.716, 5.261, 22.083], [9.467, 7.846, 23.186], [9.467, 6.373, 21.795], [0.624, 10.492, 19.928], [9.309, 7.264, 13.853], [7.963, 0.704, 12.718], [8.529, 6.809, 18.115], [0.891, 6.388, 16.62], [6.402, 6.728, 15.923], [7.201, 1.685, 10.54], [10.186, 1.254, 14.143], [10.642, 4.874, 16.098], [6.306, 0.826, 13.948], [5.11, 0.524, 15.353], [2.722, 9.858, 13.309], [2.136, 4.027, 17.739], [2.312, 1.222, 15.009], [7.675, 4.983, 19.984], [7.824, 10.326, 14.874], [4.796, 6.912, 15.195], [4.643, 5.821, 13.92], [3.526, 10.306, 15.158], [1.116, 2.24, 14.104], [1.152, 8.684, 15.345], [1.175, 9.071, 13.633], [6.834, 7.039, 17.558], [7.889, 9.739, 16.552]]}, "run_times": ["melt and quench of 2 cells with the learned potential PET-MAD, 64 runs (166 atoms): 2,394 to 5,449 s each on 4 vCPUs (AMD EPYC, Intel Xeon).", "r²SCAN relaxation, 128 runs (166 atoms): 111 to 646 s each on 16 vCPUs (AMD EPYC, Intel Xeon).", "HSE06 single point, 4 runs (166 atoms): 408 to 1,117 s each on 16 vCPUs (AMD EPYC, Intel Xeon)."]}